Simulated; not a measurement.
{"formula": "HfTiPd2Sn2", "space_group": "Pm", "property": "Bader charges", "method": {"name": "r²SCAN, with Bader's analysis of the density", "program": "our DFT code", "known_error": "In our tests on over 100 crystals, our DFT code's and VASP's mean charges of an element differed by 0.01 e in the median, and by about 0.3 e at most, in perchlorates, where our DFT code's match a calculation with all the electrons."}, "notes": ["Sites are numbered by element in the order of the structure's list, and are given only where an element's atoms differ by 0.05 e or more.", "A Bader charge is not an oxidation state: in a salt it's usually smaller, and in an alloy it also counts how the atoms share the space.", "Our own script averages the atoms' charges, and gives any maximum of the density on a bond between two like atoms of a non-metal or metalloid to those atoms.", "The values leave out spin–orbit coupling.", "The remaining notes are on the crystal's structure and ground state.", "In an intermetallic compound, boride, carbide or silicide of a transition metal, the gap in r²SCAN can be too wide as well as too narrow."], "values": {"mean_charges_e": {"Hf": 1.71, "Ti": 1.47, "Pd": -1.49, "Sn": -0.1}, "charges_of_unlike_sites_e": {"Pd1": -1.55, "Pd2": -1.47, "Pd3": -1.48, "Pd4": -1.47, "Pd5": -1.49, "Pd6": -1.53, "Pd7": -1.49, "Pd8": -1.46, "Sn1": -0.06, "Sn2": -0.13, "Sn3": -0.03, "Sn4": -0.09, "Sn5": -0.17, "Sn6": -0.07, "Sn7": -0.13, "Sn8": -0.1}, "mean_basin_volumes_Å3": {"Hf": 15.2, "Ti": 11.9, "Pd": 23.2, "Sn": 24.3}}, "structure": {"cell": {"a": 8.839, "b": 4.422, "c": 13.256, "beta": 109.47}, "sites": [["Hf", "1a", 0, 0, 0], ["Hf", "1a", 0.2501, 0, 0.4982], ["Hf", "1a", 0.501, 0, 0], ["Hf", "1b", 0.1241, 0.5, 0.748], ["Ti", "1a", 0.7483, 0, 0.4971], ["Ti", "1b", 0.3759, 0.5, 0.2499], ["Ti", "1b", 0.6243, 0.5, 0.7471], ["Ti", "1b", 0.8748, 0.5, 0.25], ["Pd", "1a", 0.1864, 0, 0.8739], ["Pd", "1a", 0.4391, 0, 0.3722], ["Pd", "1a", 0.6873, 0, 0.8714], ["Pd", "1a", 0.9342, 0, 0.373], ["Pd", "1b", 0.0632, 0.5, 0.1283], ["Pd", "1b", 0.3157, 0.5, 0.6237], ["Pd", "1b", 0.5658, 0.5, 0.1279], ["Pd", "1b", 0.8083, 0.5, 0.6211], ["Sn", "1a", 0.1255, 0, 0.2506], ["Sn", "1a", 0.3783, 0, 0.7488], ["Sn", "1a", 0.6261, 0, 0.2508], ["Sn", "1a", 0.8693, 0, 0.7449], ["Sn", "1b", 0.2517, 0.5, 0.0028], ["Sn", "1b", 0.5021, 0.5, 0.4963], ["Sn", "1b", 0.7501, 0.5, 0.9988], ["Sn", "1b", 0.9952, 0.5, 0.4968]], "relaxed_in": "r²SCAN", "starting_structure": "a calculated one from the Open Quantum Materials Database"}, "ground_state": {"method": "r²SCAN", "program": "our DFT code", "energy_above_hull_meV_per_atom": 6, "magnetic_order": "none"}, "run_times": {"this_property": ["Our DFT code, r²SCAN single point with Bader charges (24 atoms, 72 k-points): 80 s on 16 vCPUs (AMD EPYC)."]}}